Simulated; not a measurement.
{"formula": "Ca2Au3Zn4Ge", "space_group": "P-4m2", "property": "relaxed structure and formation energy", "method": {"name": "r²SCAN", "program": "our DFT code", "known_error": "On alloys and other crystals with few anions or none in our tests, it missed measured formation enthalpies by 0.05 eV per atom and volumes by 1.5% on average. Its competing phases and elements may have used any of our builds. Put on one zero, their energies agreed within 0.13 meV per atom in nine of ten, but about one magnetic run in fifty ended in another state."}, "notes": ["A learned potential took the relaxation's first steps, and DFT finished it. No distortion of lower symmetry was looked for, except any that an order of spins or orbitals brings, so the crystal may be unstable against one.", "The values with spin–orbit coupling rest on a further run, with no atom moved. All the others leave it out. In our tests on six compounds, our DFT code and VASP differed by 0.01 eV per atom on average in the coupling's effect on the formation energy.", "The hull is built from a list of measured and predicted phases of these elements, in the same method. Most of those were relaxed by a learned potential and then loosely by DFT, which in a few left the potential's cell as it was.", "In our tests the cohesive energies of 22 transition metals missed by 0.4 eV per atom on average, and a compound carries its elements' errors in proportion.", "The states at the Fermi level are averaged over about 0.1 eV.", "A label such as Au1 counts that element's sites, in the structure's order.", "The formation energy is relative to fcc Ca, fcc Au, hcp Zn and diamond Ge.", "Our list of phases has no other structure of this formula, so none was compared."], "structure": {"cell": {"a": 4.217, "c": 11.076}, "sites": [["Ca", "2g", 0, 0.5, 0.2448], ["Au", "1a", 0, 0, 0], ["Au", "2g", 0, 0.5, 0.638], ["Zn", "1c", 0.5, 0.5, 0.5], ["Zn", "1d", 0, 0, 0.5], ["Zn", "2g", 0, 0.5, 0.8646], ["Ge", "1b", 0.5, 0.5, 0]], "relaxed_in": "r²SCAN", "before_relaxation": {"source": "a calculated one from the Alexandria database", "space_group": "P-4m2", "cell": {"a": 4.197, "c": 11.573}, "sites": [["Ca", "2g", 0, 0.5, 0.2462], ["Au", "1a", 0, 0, 0], ["Au", "2g", 0, 0.5, 0.6419], ["Zn", "1c", 0.5, 0.5, 0.5], ["Zn", "1d", 0, 0, 0.5], ["Zn", "2g", 0, 0.5, 0.8624], ["Ge", "1b", 0.5, 0.5, 0]]}}, "values": {"formation_energy_eV_per_atom": -0.477, "energy_above_hull_meV_per_atom": 67, "cohesive_energy_eV_per_atom": 2.9, "band_gap_eV": 0.0, "states_at_fermi_level_per_eV_per_atom": 0.37, "unenhanced_sommerfeld_coefficient_mJ_per_K2_per_mol_of_atoms": 0.88, "density_g_per_cm3": 8.47, "volume_Å3_per_atom": 19.7, "magnetic_order": "none", "formation_energy_with_spin_orbit_eV_per_atom": -0.489, "band_gap_with_spin_orbit_eV": 0.0, "states_at_fermi_level_with_spin_orbit_per_eV_per_atom": 0.37, "dimensions_of_bonding": 3, "is_polar": false, "nearest_neighbours_Å": {"Au–Zn": 2.51, "Zn–Ge": 2.59, "Ca–Zn": 3.22}, "neighbours": {"Ca": "8 Zn (4 at 3.22 and 4 at 3.53 Å), 6 Au (4 at 3.25 and 2 at 3.43 Å) and 2 Ge at 3.43 Å", "Au1": "4 Zn at 2.59 Å, 4 Ge at 2.98 Å and 4 Ca at 3.43 Å [distorted cuboctahedron]", "Au2": "5 Zn (1 at 2.51 and 4 at 2.60 Å) and 4 Ca at 3.25 Å", "Zn1 and Zn2": "4 Au at 2.60 Å, 4 Zn at 2.98 Å and 4 Ca at 3.53 Å [distorted cuboctahedron]", "Zn3": "3 Au (1 at 2.51 and 2 at 2.59 Å), 2 Ge at 2.59 Å and 4 Ca at 3.22 Å", "Ge": "4 Zn at 2.59 Å, 4 Au at 2.98 Å and 4 Ca at 3.43 Å [distorted cuboctahedron]"}, "lowest_mixture_of_other_formulas": [{"formula": "CaAu2Zn4", "space_group": "P4_2/mnm", "share_of_atoms": 0.7, "formation_energy_eV_per_atom": -0.439, "structure_is_from": "Alexandria"}, {"formula": "CaAuGe", "space_group": "Pnma", "share_of_atoms": 0.3, "formation_energy_eV_per_atom": -0.788, "structure_is_from": "the Materials Project"}], "energy_above_that_mixture_meV_per_atom": 67}, "notes_on_the_results": {"notes": ["No lower state came from starting with parallel spins."]}, "run_times": {"relaxation_and_ground_state": ["The learned potential PET-MAD, first guess at the structure, which DFT may not use (10 atoms): 13 s on 4 vCPUs (AMD EPYC).", "Our DFT code, r²SCAN single point, 5 runs (10 atoms): from 10 s (196 k-points, light settings) to 20 s (196 k-points, spin-polarised, light settings) on 4 vCPUs (AMD EPYC), summing to 80 s.", "Our DFT code, r²SCAN relaxation (10 atoms, 196 k-points, 5 steps): 10 s on 16 vCPUs (AMD EPYC).", "Our DFT code, r²SCAN single point with band energies (10 atoms, 256 k-points, bands at 121 k-points): 16 s on 16 vCPUs (AMD EPYC).", "Our DFT code, r²SCAN single point with density of states (10 atoms, 147 k-points, 1,176-point k-mesh for the density of states): 14 s on 16 vCPUs (AMD EPYC).", "Our DFT code, r²SCAN+SOC single point with density of states (10 atoms, 147 k-points, 1,176-point k-mesh for the density of states): 42 s on 16 vCPUs (AMD EPYC).", "Together these used 28 vCPU-minutes."]}}